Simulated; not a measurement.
{"material": "amorphous SiO₂/largely crystalline HfO₂ with an oxide layer of 75% U and 25% Al", "family": "dipole layers between amorphous silica and largely crystalline hafnia", "design": {"dopant": "U", "codopant": "Al", "share": 25}, "added_cations_1e14_per_cm2": {"Al": 1.81, "U": 5.44}, "method": "Learned potentials made this structure. NEP89 quenched the two films, and PET-MAD relaxed them, and then, with every mass set to 25 u, melted the middle of the stack at 5000 K, held it at 3200 K for 4.5 ps, cooled it to 1400 K in 9 ps and then to 100 K, and relaxed it. r²SCAN at 500 eV (PAW, Γ point, dipole correction) then relaxed it for up to 12 steps, towards 0.12 eV/Å. Atoms tagged 0 stayed where the potentials put them, and those tagged 2 moved as one body. The undoped stacks' and crystalline oxides' values were calculated beforehand in the DFT code, with the same PAW files. A threshold shift is the vacuum step of a blank, which is the same stack with a layer of HfO₂, less this stack's.", "check_against_measurements": "This method missed its check: for six elements, differences between mean shifts were 0.32 V off, where 0.25 was allowed and predicting no change gives 0.44. That supports a large change's direction, and not its size. The other quantities are unchecked. Measured with Al alone, in other stacks: +40 mV for each 10¹⁴/cm² (Suarez-Segovia et al., IEEE Electron Device Letters), and +0.12 V for 0.56 nm of its oxide (Zheng et al., IEEE Transactions on Electron Devices, 2022). No measured shift was compared for U.", "limits": "There is no silicon channel, gate metal or fixed charge, and the layer was put at the interface by hand. The potentials have no explicit long-range electrostatics. PET-MAD's energies favour large dipoles more than r²SCAN's do, so it probably exaggerates differences between layers. The slab's free faces can set its gap. The melt's height is fixed by an assumed volume for each oxide, which the added thickness mostly repeats.", "note": "This is one small glass. Its step scatters from glass to glass by 0.6 to 1.2 V, depending on the layer, so only the mean of many is a prediction. A state's shares are as the DFT code divides it among the atoms, and another division would give other shares.", "zero_of_the_shifts": "The blank only adds HfO₂ to HfO₂, which should shift nothing, yet its vacuum step lies 0.26 ± 0.05 V from that of the stack with no layer, for an unknown cause. So the zero of these shifts is unsure by about that much, and those from the blank were mostly more negative than the measured ones. This layer's mean shift is negative from the blank and positive from the stack with no layer, so the calculation doesn't show which way it moves a threshold.", "threshold_shift_of_all_cells_V": {"mean": -0.113, "standard_error": 0.063, "cells": 118, "mean_from_the_stack_with_no_layer": 0.161}, "r2SCAN": {"vacuum_step_hafnia_less_silica_eV": -0.66, "slab_gap_eV": 1.477, "highest_filled_state_shares": {"O": 0.86, "Si": 0.0, "Hf": 0.04, "U": 0.11, "Al": 0.0}, "lowest_empty_state_shares": {"O": 0.11, "Si": 0.0, "Hf": 0.0, "U": 0.89, "Al": 0.0}, "threshold_shift_V": -0.256, "largest_force_left_eV_per_angstrom": 0.411, "dopants": {"Al": {"effective_coordination_number": 3.96, "oxygen_bond_angstrom": 1.784, "share_of_its_oxygens_on_Si": 0.25, "share_of_its_oxygens_on_Hf": 0.38}, "U": {"effective_coordination_number": 4.11, "oxygen_bond_angstrom": 1.971, "share_of_its_oxygens_on_Si": 0.28, "share_of_its_oxygens_on_Hf": 0.44}}, "Si_O_Si_bridges": 41, "oxygens_on_one_Si": 14, "O_O_bonds": 0}, "structure_from_the_learned_potentials": {"cell_angstrom": [10.5, 10.5, 31.0], "elements": "O O O O O O O O O O Si O O Si O Si O Si Si Si O O Si O Si Si O O O O O O O O O Si Si Si Si O O O O Si Si Si Si O O O O O O Si O Si Si Si O Si Si O O O Si O O O O O O O O O Hf O O Hf O O O O Hf Hf O Hf Hf O O O O O O O Hf Hf Hf O O O Hf O O O O Hf O O O O O Hf Hf O O O O Hf O O O Hf Hf O O Hf Hf O O O Hf O Hf O O Hf Hf O Hf O Hf O O O O O O U O O Al O O O U O O O O O U O O O O U U U Al O O O O", "tags": "11111101011001100110110011000111111010000000110010101101010001010100000021221212222211112112111112211221111222121222221121212211222221111121221111111111111111111111111111111", "positions_angstrom": [[2.992, 5.303, 10.042], [4.854, 6.679, 11.346], [9.146, 10.257, 13.971], [1.346, 0.559, 10.43], [0.321, 4.73, 10.859], [2.79, 2.69, 14.772], [4.453, 9.65, 7.222], [3.066, 5.362, 21.869], [8.537, 1.467, 6.773], [8.979, 6.347, 11.633], [5.175, 6.314, 12.914], [7.376, 3.233, 5.46], [0.946, 4.693, 7.462], [1.86, 1.415, 11.733], [5.727, 0.211, 11.084], [6.876, 3.673, 9.384], [5.668, 2.308, 6.985], [5.702, 1.921, 14.8], [10.317, 10.166, 12.869], [7.638, 4.477, 6.501], [7.857, 4.423, 10.455], [6.953, 2.113, 9.833], [7.037, 1.801, 6.246], [3.736, 7.984, 9.281], [5.288, 7.28, 20.388], [10.451, 10.321, 9.991], [4.227, 7.091, 6.874], [0.634, 2.072, 7.054], [2.06, 8.692, 7.355], [9.387, 6.735, 14.172], [1.941, 9.8, 19.122], [4.494, 7.275, 14.036], [2.402, 4.967, 16.39], [0.749, 7.86, 15.852], [8.348, 4.528, 13.627], [10.15, 5.696, 7.486], [8.323, 6.048, 13.098], [1.544, 3.213, 7.791], [5.978, 0.838, 9.632], [6.539, 0.26, 5.868], [0.088, 8.867, 9.188], [5.784, 6.479, 8.851], [7.687, 3.846, 7.999], [4.573, 2.698, 8.111], [4.844, 0.65, 12.366], [4.317, 6.519, 9.846], [0.469, 8.68, 7.606], [9.09, 5.178, 6.361], [4.792, 0.498, 20.009], [5.279, 3.87, 9.026], [4.929, 9.796, 13.285], [10.352, 9.984, 6.83], [3.257, 1.927, 17.781], [8.034, 10.439, 15.113], [9.738, 0.863, 8.96], [1.806, 4.144, 10.488], [5.798, 6.813, 7.244], [9.298, 5.261, 10.485], [4.536, 1.378, 9.067], [9.944, 0.983, 7.36], [3.575, 8.362, 7.692], [6.778, 6.542, 13.098], [6.461, 5.6, 6.414], [0.783, 1.015, 12.901], [6.073, 9.755, 7.085], [7.153, 1.223, 14.741], [9.519, 5.755, 8.979], [6.605, 8.215, 6.933], [3.15, 3.108, 7.45], [6.627, 10.364, 8.501], [1.504, 2.949, 9.379], [10.481, 7.232, 7.089], [4.825, 1.269, 23.722], [10.153, 8.257, 18.388], [1.323, 7.99, 25.112], [1.32, 9.244, 23.529], [1.546, 4.661, 19.674], [6.572, 5.406, 24.012], [5.317, 1.959, 13.189], [1.325, 6.519, 23.724], [6.571, 4.031, 25.482], [8.319, 9.246, 23.529], [10.073, 5.408, 24.012], [4.825, 2.739, 25.114], [2.873, 9.61, 16.032], [1.142, 3.486, 21.399], [9.871, 1.618, 17.343], [5.588, 8.468, 19.336], [8.322, 6.522, 23.722], [9.3, 1.3, 19.15], [9.08, 2.633, 15.796], [1.326, 3.993, 23.532], [10.23, 5.063, 21.88], [7.393, 2.637, 17.888], [2.277, 6.634, 20.419], [1.267, 9.998, 21.086], [2.651, 1.201, 16.162], [3.075, 1.591, 25.539], [3.072, 4.032, 25.49], [5.049, 8.339, 16.791], [8.34, 4.333, 21.312], [10.068, 1.592, 25.539], [3.075, 6.843, 25.54], [6.14, 0.362, 17.739], [7.619, 7.536, 17.758], [8.198, 8.61, 21.492], [6.57, 5.131, 21.961], [6.572, 9.283, 25.487], [8.323, 1.274, 23.713], [4.823, 6.521, 23.72], [3.856, 7.893, 20.97], [10.07, 0.156, 24.013], [4.793, 4.222, 21.317], [6.572, 6.84, 25.539], [10.073, 6.842, 25.538], [4.829, 9.245, 23.527], [4.82, 3.994, 23.531], [3.072, 0.157, 24.012], [4.836, 3.284, 19.515], [4.46, 4.891, 13.245], [1.322, 1.269, 23.729], [4.927, 9.682, 21.386], [4.824, 7.99, 25.112], [8.662, 10.466, 16.613], [3.073, 9.283, 25.481], [8.323, 2.74, 25.108], [3.402, 1.786, 19.754], [3.064, 10.401, 21.911], [8.323, 3.998, 23.526], [6.577, 1.589, 25.536], [8.322, 7.991, 25.113], [10.071, 4.034, 25.483], [6.575, 0.154, 24.011], [1.837, 6.299, 13.799], [6.976, 9.204, 15.313], [9.036, 6.456, 18.672], [8.408, 1.204, 20.864], [3.215, 2.899, 21.487], [1.323, 2.742, 25.116], [7.978, 9.694, 19.858], [3.074, 5.404, 24.016], [10.068, 9.284, 25.484], [9.835, 10.304, 21.799], [1.067, 8.005, 20.995], [0.498, 4.151, 14.485], [0.847, 0.388, 16.74], [2.126, 3.082, 11.728], [6.233, 3.958, 17.753], [5.195, 5.359, 17.39], [7.913, 5.127, 16.524], [1.356, 4.653, 17.85], [3.3, 0.798, 12.017], [1.423, 1.558, 20.451], [7.152, 2.705, 21.05], [2.675, 4.628, 14.433], [4.632, 0.811, 15.433], [8.003, 4.861, 19.348], [0.688, 8.856, 13.137], [8.877, 7.037, 20.59], [5.624, 3.237, 15.689], [1.35, 8.747, 17.5], [6.312, 7.824, 21.566], [9.737, 2.676, 21.421], [10.373, 5.558, 17.488], [4.935, 5.803, 19.982], [9.434, 4.57, 15.504], [6.99, 9.327, 17.894], [4.793, 9.053, 15.111], [0.516, 7.477, 14.138], [2.221, 7.022, 18.458], [6.766, 10.453, 21.934], [0.72, 3.074, 17.374], [9.638, 10.103, 11.372]]}, "structure_after_r2SCAN": {"cell_angstrom": [10.5, 10.5, 31.0], "elements": "O O O O O O O O O O Si O O Si O Si O Si Si Si O O Si O Si Si O O O O O O O O O Si Si Si Si O O O O Si Si Si Si O O O O O O Si O Si Si Si O Si Si O O O Si O O O O O O O O O Hf O O Hf O O O O Hf Hf O Hf Hf O O O O O O O Hf Hf Hf O O O Hf O O O O Hf O O O O O Hf Hf O O O O Hf O O O Hf Hf O O Hf Hf O O O Hf O Hf O O Hf Hf O Hf O Hf O O O O O O U O O Al O O O U O O O O O U O O O O U U U Al O O O O", "tags": "11111101011001100110110011000111111010000000110010101101010001010100000021221212222211112112111112211221111222121222221121212211222221111121221111111111111111111111111111111", "positions_angstrom": [[3.008, 5.297, 10.059], [4.906, 6.68, 11.336], [9.184, 10.398, 13.923], [1.379, 0.552, 10.398], [0.337, 4.704, 10.86], [2.833, 2.556, 14.73], [4.453, 9.65, 7.222], [3.462, 5.0, 21.734], [8.537, 1.467, 6.773], [9.012, 6.335, 11.626], [5.228, 6.258, 12.884], [7.376, 3.233, 5.46], [0.946, 4.693, 7.462], [1.922, 1.366, 11.713], [5.765, 0.127, 11.041], [6.876, 3.673, 9.384], [5.668, 2.308, 6.985], [5.658, 1.852, 14.742], [10.377, 10.125, 12.879], [7.638, 4.477, 6.501], [7.872, 4.414, 10.452], [6.947, 2.114, 9.837], [7.037, 1.801, 6.246], [3.736, 7.984, 9.281], [5.647, 6.881, 20.304], [10.474, 10.32, 9.983], [4.227, 7.091, 6.874], [0.634, 2.072, 7.054], [2.06, 8.692, 7.355], [9.48, 6.593, 14.176], [2.373, 9.552, 19.156], [4.54, 7.188, 14.02], [2.603, 4.717, 16.392], [0.972, 7.578, 15.894], [8.485, 4.402, 13.523], [10.15, 5.696, 7.486], [8.394, 5.958, 13.085], [1.544, 3.213, 7.791], [5.978, 0.838, 9.632], [6.539, 0.26, 5.868], [0.088, 8.867, 9.188], [5.784, 6.479, 8.851], [7.687, 3.846, 7.999], [4.573, 2.698, 8.111], [4.894, 0.534, 12.334], [4.329, 6.522, 9.848], [0.469, 8.68, 7.606], [9.09, 5.178, 6.361], [5.317, 0.175, 19.904], [5.279, 3.87, 9.026], [5.024, 9.687, 13.243], [10.352, 9.984, 6.83], [3.545, 1.542, 17.805], [8.078, 10.417, 15.073], [9.738, 0.863, 8.96], [1.828, 4.127, 10.493], [5.798, 6.813, 7.244], [9.317, 5.241, 10.48], [4.536, 1.378, 9.067], [9.944, 0.983, 7.36], [3.575, 8.362, 7.692], [6.834, 6.397, 13.12], [6.461, 5.6, 6.414], [0.888, 0.933, 12.901], [6.073, 9.755, 7.085], [7.12, 1.183, 14.881], [9.519, 5.755, 8.979], [6.605, 8.215, 6.933], [3.15, 3.108, 7.45], [6.627, 10.364, 8.501], [1.504, 2.949, 9.379], [10.481, 7.232, 7.089], [5.231, 0.989, 23.603], [10.521, 7.903, 18.415], [1.729, 7.71, 24.992], [1.726, 8.964, 23.409], [1.838, 4.275, 19.558], [6.977, 5.125, 23.892], [5.413, 1.85, 13.114], [1.731, 6.238, 23.605], [6.977, 3.75, 25.362], [8.725, 8.966, 23.41], [10.478, 5.127, 23.892], [5.23, 2.458, 24.994], [3.129, 9.404, 16.13], [1.525, 3.143, 21.322], [10.051, 1.298, 17.298], [5.834, 8.058, 19.188], [8.728, 6.241, 23.602], [9.294, 1.268, 19.039], [9.299, 2.435, 15.853], [1.732, 3.712, 23.412], [10.676, 4.817, 21.73], [7.129, 2.337, 17.701], [2.508, 6.27, 20.43], [1.611, 9.674, 21.078], [2.676, 1.082, 16.248], [3.48, 1.311, 25.42], [3.478, 3.752, 25.371], [5.353, 7.932, 16.594], [8.728, 4.168, 21.203], [10.474, 1.312, 25.42], [3.48, 6.562, 25.42], [6.033, -0.148, 17.326], [7.969, 7.276, 17.637], [8.597, 8.366, 21.346], [6.978, 4.926, 21.872], [6.978, 9.002, 25.368], [8.729, 0.994, 23.594], [5.228, 6.24, 23.601], [4.203, 7.445, 20.889], [10.476, -0.124, 23.893], [5.296, 3.781, 21.221], [6.977, 6.559, 25.419], [10.478, 6.562, 25.418], [5.234, 8.965, 23.407], [5.226, 3.713, 23.411], [3.478, -0.124, 23.892], [5.011, 2.947, 19.383], [4.509, 4.808, 13.127], [1.727, 0.988, 23.609], [5.316, 9.318, 21.262], [5.23, 7.71, 24.992], [8.74, 10.319, 16.562], [3.479, 9.003, 25.361], [8.728, 2.46, 24.988], [3.749, 1.327, 19.773], [3.483, 10.123, 21.744], [8.728, 3.718, 23.406], [6.983, 1.309, 25.417], [8.728, 7.71, 24.993], [10.477, 3.753, 25.364], [6.981, -0.127, 23.892], [1.939, 6.133, 13.823], [7.145, 9.07, 15.129], [9.311, 6.152, 18.594], [8.614, 1.043, 20.838], [3.605, 2.53, 21.431], [1.728, 2.462, 24.996], [8.246, 9.388, 19.669], [3.479, 5.124, 23.897], [10.473, 9.003, 25.365], [10.14, 10.033, 21.63], [1.348, 7.707, 20.966], [0.636, 3.986, 14.442], [0.986, -0.047, 16.814], [2.172, 3.038, 11.713], [6.194, 3.832, 17.646], [5.292, 5.296, 17.26], [8.03, 4.878, 16.386], [1.571, 4.166, 17.775], [3.357, 0.727, 11.979], [1.71, 1.242, 20.426], [7.32, 2.541, 21.056], [2.849, 4.472, 14.431], [4.565, 0.735, 15.294], [8.373, 4.511, 19.22], [0.663, 8.783, 13.253], [9.13, 6.664, 20.523], [5.464, 3.225, 15.532], [1.714, 8.429, 17.545], [6.683, 7.575, 21.407], [10.009, 2.436, 21.324], [10.57, 5.057, 17.422], [5.54, 5.367, 19.874], [9.544, 4.382, 15.39], [7.149, 9.019, 17.792], [4.975, 8.972, 15.116], [0.625, 7.34, 14.19], [2.573, 6.759, 18.481], [7.158, 10.162, 21.813], [1.225, 2.512, 17.182], [9.71, 10.057, 11.382]]}, "run_times": ["melt and quench of 2 cells with the learned potential PET-MAD, 64 runs (173 atoms): 2,999 to 6,741 s each on 4 vCPUs (AMD EPYC, Intel Xeon).", "r²SCAN relaxation, 126 runs (173 atoms): 633 to 6,068 s each on 16 vCPUs (AMD EPYC, Intel Xeon).", "HSE06 single point, 4 runs (173 atoms): 687 to 966 s each on 16 vCPUs (AMD EPYC, Intel Xeon)."]}